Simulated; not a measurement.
{"formula": "OsS2", "space_group": "Pa-3", "property": "an insulator's gap by GW with its levels iterated, and r²SCAN's screening held", "method": {"name": "evGW₀, starting from the crystal as relaxed in r²SCAN", "program": "VASP 6.6.1; our DFT code", "as_run": ["evGW₀, by VASP on top of our DFT code's G₀W₀, on the structure that r²SCAN relaxed in our DFT code, without spin–orbit coupling or phonons. The levels in G are iterated, while the orbitals and the screening stay r²SCAN's."], "by_quantity": ["band gap, least direct gap: evGW₀"], "in_general": "The quasiparticle levels are put back into the Green's function until they reproduce themselves, while the orbitals and the screening stay r²SCAN's. That suits s and p semiconductors, and fails where r²SCAN's bands are poor. Spin–orbit coupling and phonons are left out. On nine simple solids it missed measured gaps, with phonons' effect removed, by 0.1 eV on average and 0.4 at worst. Our DFT code calculates the first step and VASP the further cycles. Our own scripts extrapolate the first step in plane waves and k-points, add the cycles' change, and interpolate onto denser bands."}, "notes": ["evGW₀, by VASP on top of our DFT code's G₀W₀, on the structure that r²SCAN relaxed in our DFT code, without spin–orbit coupling or phonons. The levels in G are iterated, while the orbitals and the screening stay r²SCAN's."], "caution": "Some of these results are doubtful; see the notes after them.", "values": {"band_gap_by_evGW₀_in_eV": 0.46, "least_direct_gap_by_evGW₀_in_eV": 0.79}, "structure": {"cell": {"a": 5.638}, "sites": [["Os", "4a", 0, 0, 0], ["S", "8c", 0.385, 0.385, 0.385]], "relaxed_in": "r²SCAN", "starting_structure": "a measured one from the Crystallography Open Database"}, "notes_on_the_results": {"notes": ["Band gap by evGW₀: 0.46 eV, indirect, from a point near k = (0.45, 0, 0) to Γ. The least direct gap is 0.79 eV, at Γ. Here k is in the reciprocal axes of the conventional cell.", "Between the two edge states r²SCAN gives a gap of 0.15 eV, one step of GW from it gives 0.47 and evGW₀ gives 0.46.", "One step keeps only the share Z of the correction, 0.76 at the top and 0.79 at the bottom, and iterating the levels restores part of the rest.", "Convergence: the first step is our DFT code's, extrapolated in its k-mesh and basis, with a remainder that is fitted to higher cutoffs in small cells. What the cycles add to it is VASP's, on 16 k-points with the screening cut off at 100 eV. The numerical error is about ±0.10 eV, its largest part from the first step's extrapolations.", "So narrow a gap in r²SCAN screens too strongly, which these cycles don't mend. Spin–orbit coupling narrows r²SCAN's gap by 0.07 eV, which isn't included."], "on_the_method": {"caveats": ["So narrow a gap in r²SCAN screens too strongly, which these cycles don't mend.", "The numerical error is about ±0.10 eV, its largest part from the first step's extrapolations."], "uncertainty_of_the_calculation": {"band gap": "0.1 eV"}}}, "run_times": {"this_calculation": ["Our DFT code, G₀W₀@r²SCAN quasiparticle energies with their ground state, 6 runs (12 atoms): from 29 s (4 k-points, 494 bands, 105 eV screening cutoff) to 6.1 min (54 k-points, 463 bands, 100 eV screening cutoff) on 4 vCPUs, summing to 17 min.", "Our DFT code, r²SCAN single point with band energies, 4 runs (12 atoms): from 3 s (128 k-points, bands at 1 k-point) to 5 s (5×5×5 k-mesh, bands at 8 k-points) on 4 vCPUs, summing to 17 s.", "Our DFT code, r²SCAN+SOC single point with band energies (12 atoms, 5×5×5 k-mesh, with a search for the band edges over many further k-points): 6 s on one H100 GPU.", "Our DFT code, r²SCAN+SOC single point with band energies (12 atoms, 5×5×5 k-mesh, bands at 8 k-points): 11 s on 16 vCPUs (AMD EPYC)."]}}